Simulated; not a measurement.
{"formula": "CuMn3I8", "space_group": "C2/m", "property": "orbital make-up of the electronic states", "method": {"name": "r²SCAN+U+rVV10 (U = 1.7 eV on Mn), with Löwdin's projections of the states", "program": "our DFT code", "known_error": "In our tests on eleven compounds of Cr to Ni, VASP's U, which acts on other orbitals than our DFT code's, gave the d states 1 to 9 points more of the valence edge, in one made the lowest empty state another band's, and moved the d states' centre up by up to 0.4 eV and the anion's p down by up to 0.6 in the five where those were compared, while another choice of orbitals often changes a share by 10 to 60% of itself."}, "notes": ["Our DFT code projects the states on free atoms' orbitals, made orthogonal by Löwdin's method, and our own script averages over energy, so counts and shares are approximate.", "A shell's centre is the mean energy of the middle 80% of its filled states, over all its element's atoms, and its marks are the means around their 10% and 90% points. Its count includes its share of the bonds, so a formally empty shell has one too.", "Energies are from the Fermi level, and states are counted down to −12 eV, or −17 for I 5p. A shell may have gaps between its marks, so its centre is a mean and needn't be a level. Weight in a distant band can pull a mark far out, and the centre too.", "The U lowers the filled states of the shell that it acts on and raises the empty ones, so these figures depend on its size.", "Densities of states are of both spins, and are converged to about 5%, except beside narrow peaks and in dips. Those at the Fermi level are averaged over about 0.1 eV, so beside a steep edge they take in its tail.", "The rest of the states lies in shells that aren't named, such as most elements' outer s, or in no orbital, as between the atoms. Most metals' empty p shells aren't projected on, so their neighbours' counts and shares take in part of that weight.", "These states are calculated without spin–orbit coupling, which would split I 5p.", "The remaining notes are on the crystal's structure and ground state.", "r²SCAN binds monovalent Cu in halides too weakly against divalent Cu and the metal, by 0.3 to 0.5 eV for each Cu atom in our tests against measurement. So it makes the real CuCl, CuBr and CuI unstable, and halides with less Cu too stable.", "r²SCAN+U+rVV10 can choose the wrong magnetic order, or give one to a crystal that really has none."], "caution": "The crystal's structure or ground state is in some doubt; see the notes after the results.", "structure": {"cell": {"a": 14.089, "b": 8.248, "c": 8.341, "beta": 125.48}, "sites": [["Cu", "2a", 0, 0, 0], ["Mn", "2b", 0, 0.5, 0], ["Mn", "4e", 0.25, 0.25, 0], ["I", "4i", 0.2341, 0, 0.2329], ["I", "4i", 0.2476, 0, 0.7522], ["I", "8j", 0.0002, 0.2509, 0.7555]], "relaxed_in": "r²SCAN+U+rVV10 (U = 1.7 eV on Mn)", "starting_structure": "a calculated one from the Alexandria database"}, "values": {"filled_shells": {"Cu 3d": {"electrons_per_atom": 9.6, "centre_eV": -2.25, "lower_mark_eV": -3.3, "upper_mark_eV": -1.0}, "Mn 3d": {"electrons_per_atom": 5.2, "centre_eV": -4.08, "lower_mark_eV": -4.6, "upper_mark_eV": -2.1}, "I 5p": {"electrons_per_atom": 5.5, "centre_eV": -2.25, "lower_mark_eV": -4.2, "upper_mark_eV": -0.6}}, "states_at_the_fermi_level_per_eV_per_atom": 0.23, "mean_states_per_eV_per_atom_in_ranges_from_the_fermi_level": {"−1.5 to 0 eV": 0.87, "−0.3 to 0 eV": 0.53, "0 to 0.3 eV": 0.25, "0 to 1.5 eV": 0.055}, "shares_at_the_fermi_level_percent": {"I 5p": 70, "Cu 3d": 26, "Mn 3d": 3, "the rest": 1}, "states_at_the_fermi_level_per_eV_per_atom_of_its_element": {"Cu 3d": 0.73, "Mn 3d": 0.024, "I 5p": 0.24}}, "ground_state": {"method": "r²SCAN+U+rVV10", "program": "our DFT code", "energy_above_hull_meV_per_atom": 31, "magnetic_order": "ferrimagnetic", "kind_of_order_is_decided_in_this_method": false}, "notes_on_the_results": {"notes": ["Within 1.5 eV of the Fermi level the density of states, per eV and atom and averaged over about 0.1 eV, is highest (1.30) at the lower end of that range. Within 1.5 eV of the Fermi level it is lowest (0.000) at +1.45 eV.", "The remaining notes are on the crystal's structure and ground state.", "The magnetic order is undecided, since the lowest states are too close to rank with confidence.", "The electrons with a U may settle in several states, and this is the lowest that a search found in this cell.", "The ground state's Fermi level lies about 0.4 eV below a gap of about 2.1 eV, with 1 hole between them for every 12 atoms.", "The crystal comes out as a metal with its U, which suits insulators: a U favours moments, and an order of charges or orbitals that would open a gap can be missed."]}, "run_times": {"this_property": ["Our DFT code, r²SCAN+U+rVV10 single point with density of states (12 atoms, 6×6×6 k-mesh, 11×11×11 k-mesh for the density of states, spin-polarised): 5.6 min on 16 vCPUs (Intel Xeon)."]}}